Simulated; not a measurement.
{"formula": "RbHgGa2I8", "space_group": "P-3", "property": "relaxed structure and formation energy", "method": {"name": "r²SCAN+rVV10", "program": "our DFT code"}, "notes": ["The values with spin–orbit coupling rest on a further run, with no atom moved and the spins started along c. All the others leave it out. In our tests on six compounds, our DFT code and VASP differed by 0.01 eV per atom on average in the coupling's effect on the formation energy.", "The hull is built from a list of measured and predicted phases of these elements, in the same method. Most of those were relaxed by a learned potential and then loosely by DFT, which in a few left the potential's cell as it was.", "A label such as I1 counts that element's sites, in the structure's order.", "Our list of phases has no other structure of this formula, so none was compared.", "Its gap is called direct or indirect in the zone of the magnetic cell, which is twice as large as the crystal's primitive cell and folds its bands.", "r²SCAN+rVV10 can choose the wrong magnetic order, or give one to a crystal that really has none."], "caution": "Some of these results are doubtful; see the notes after them.", "values": {"formation_energy_eV_per_atom": -0.664, "energy_above_hull_meV_per_atom": 72, "cohesive_energy_eV_per_atom": 2.27, "band_gap_eV": 0.16, "gap_is_direct": false, "least_direct_gap_eV": 0.36, "density_g_per_cm3": 4.81, "volume_Å3_per_atom": 41.44, "magnetic_order": "antiferromagnetic", "kind_of_order_is_decided_in_this_method": false, "net_moment_μB_per_formula_unit": 0.0, "formation_energy_with_spin_orbit_eV_per_atom": -0.65, "band_gap_with_spin_orbit_eV": 0.15, "dimensions_of_bonding": 3, "is_polar": false, "nearest_neighbours_Å": {"Ga–I": 2.55, "Hg–I": 3.22, "Rb–I": 4.2}, "neighbours": {"Rb": "12 I (6 at 4.20 and 6 at 4.23 Å) [RbI₁₂ cuboctahedron]", "Hg": "6 I at 3.22 Å [HgI₆ octahedron, angles 86 to 94°]", "Ga": "4 I (1 at 2.55 and 3 at 2.57 Å) [GaI₄ tetrahedron]", "I1": "1 Ga at 2.55 Å and 3 Rb at 4.23 Å", "I2": "1 Ga at 2.57 Å, 1 Hg at 3.22 Å (Ga–I–Hg 122°) and 1 Rb at 4.20 Å"}, "lowest_mixture_of_other_formulas": [{"formula": "HgGaI4", "space_group": "P-1", "share_of_atoms": 0.5, "formation_energy_eV_per_atom": -0.475, "structure_is_by_analogy": true}, {"formula": "RbGaI4", "space_group": "P2_1/c", "share_of_atoms": 0.5, "formation_energy_eV_per_atom": -0.997, "structure_is_by_analogy": true}], "energy_above_that_mixture_meV_per_atom": 72}, "structure": {"cell": {"a": 7.326, "c": 10.699}, "sites": [["Rb", "1a", 0, 0, 0], ["Hg", "1b", 0, 0, 0.5], ["Ga", "2d", "1/3", "2/3", 0.2378], ["I", "2d", "1/3", "2/3", -0.0007], ["I", "6g", -0.0062, 0.342, 0.3139]], "relaxed_in": "r²SCAN+rVV10", "before_relaxation": {"source": "a calculated one from the Alexandria database", "space_group": "P-3", "cell": {"a": 7.63, "c": 11.129}, "sites": [["Rb", "1a", 0, 0, 0], ["Hg", "1b", 0, 0, 0.5], ["Ga", "2d", "1/3", "2/3", 0.2323], ["I", "2d", "1/3", "2/3", 0.0004], ["I", "6g", 0.0139, 0.3393, 0.3064]]}}, "notes_on_the_results": {"notes": ["DFT reaches this structure both by itself and after a learned potential has taken the relaxation's first steps. No distortion of lower symmetry was looked for, except any that an order of spins or orbitals brings, so the crystal may be unstable against one.", "Its opposed spins lie so far apart that its lead over parallel ones probably comes from another filling of the orbitals, and not from their coupling, so the kind of order isn't decided.", "Through its 6 I, Hg shares corners with 6 Ga. Through its 4 I, Ga shares corners with 3 Hg. That count leaves out Rb.", "The formation energy is relative to bcc Rb, solid Hg, α-Ga and solid I₂.", "Spin–orbit coupling changes the gap by at most a third, and on average narrows the direct gaps by under a third of the least one, so the bands are taken not to be inverted by it. Its band edges weren't searched for again with spin–orbit coupling, so its gap with that may be too wide.", "In r²SCAN+rVV10, a gap as narrow as this crystal's is often half the real one, or less."], "on_the_method": {"known_error": "On compounds with a large volume per atom in our tests, it missed measured formation enthalpies by 0.06 eV per atom and volumes by 1.7% on average. Its competing phases and elements may have used any of our builds. Put on one zero, their energies agreed within 0.13 meV per atom in nine of ten, but about one magnetic run in fifty ended in another state."}}, "run_times": {"relaxation_and_ground_state": ["The learned potential PET-MAD, first guess at the structure, which DFT may not use (12 atoms): 10 s on 4 vCPUs (Intel Xeon).", "Our DFT code, r²SCAN+rVV10 single point, 3 runs (12 atoms): from 15 s (48 k-points, light settings) to 26 s (18 k-points, spin-polarised) on 4 vCPUs (Intel Xeon), summing to 65 s.", "Our DFT code, r²SCAN+rVV10 single point, 5 runs (spin-polarised, light settings): from 10 s (12 atoms, 48 k-points) to 33 s (24 atoms, 24 k-points) on 16 vCPUs (Intel Xeon), summing to 1.8 min.", "Our DFT code, r²SCAN+rVV10 relaxation, 4 runs (spin-polarised): from 20 s (12 atoms, 24 k-points, 7 steps) to 94 s (24 atoms, 96 k-points, 4 steps) on 16 vCPUs (Intel Xeon), summing to 4.1 min.", "Our DFT code, r²SCAN+rVV10 single point with band energies, 4 runs (24 atoms, spin-polarised): from 59 s (12 k-points, bands at 9 k-points) to 3.1 min (96 k-points, bands at 42 k-points) on 16 vCPUs (Intel Xeon), summing to 8.6 min.", "Our DFT code, r²SCAN+rVV10+SOC single point with band energies (24 atoms, 12 k-points, bands at 9 k-points): 2.1 min on 16 vCPUs (Intel Xeon).", "Together these used 4.5 vCPU-hours."]}}